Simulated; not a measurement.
{"formula": "SrMgSe2", "space_group": "R-3m", "property": "effective masses", "method": {"name": "r²SCAN+rVV10 without spin–orbit coupling or phonons, as the bare bands' conductivity masses, averaged over each edge's carriers at 300 K", "program": "The DFT code and BoltzTraP2 26.3.1", "known_error": "In our tests against HSE06 with spin–orbit coupling, r²SCAN's mean masses were 8% off for the electrons of 12 semiconductors and 13% off for the holes of nine, which were mostly too light."}, "notes": ["A carrier's mass is the harmonic mean over directions.", "The distance to the next band is the least at one k-point, among the states within 0.1 eV of the edge.", "Coordinates of k are in the reciprocal axes of the conventional cell.", "The remaining notes are on the crystal's structure and ground state.", "The gap in r²SCAN+rVV10 is typically 20 to 30% too narrow, by our tests."], "structure": {"cell": {"a": 4.136, "c": 20.3}, "sites": [["Sr", "3a", 0, 0, 0], ["Mg", "3b", 0, 0, 0.5], ["Se", "6c", 0, 0, 0.2391]], "relaxed_in": "r²SCAN+rVV10", "starting_structure": "a calculated one from the Alexandria database"}, "values": {"electron_mass_mₑ": 0.42, "electron_masses_by_direction_mₑ": {"in the ab plane": 0.42, "along c": 0.41}, "electron_density_of_states_mass_mₑ": 1.0, "effective_density_of_conduction_states_at_300_K_per_cm3": 2.6e+19, "conduction_bottom_at": "zone-boundary point k = (0, 0.5, 1)", "distance_to_the_next_conduction_band_eV": 1.06, "hole_mass_mₑ": 0.55, "hole_masses_by_direction_mₑ": {"in the ab plane": 1.0, "along c": 0.28}, "hole_density_of_states_mass_mₑ": 0.62, "effective_density_of_valence_states_at_300_K_per_cm3": 1.2e+19, "valence_top_at": "Γ", "distance_to_the_next_valence_band_eV": 0.14}, "ground_state": {"method": "r²SCAN+rVV10", "program": "dft", "energy_above_hull_meV_per_atom": 56, "magnetic_order": "none"}, "run_times": {"this_property": ["r²SCAN+rVV10 single point with band energies, 6 runs (4 atoms, 108 k-points): from 7 s (bands at 58 k-points) to 9 s (bands at 320 k-points) on 4 vCPUs (AMD EPYC), summing to 48 s.", "BoltzTraP2, band interpolation and Boltzmann transport (4 atoms, 4 bands, 717 irreducible k-points): 35 s on 4 vCPUs (AMD EPYC).", "Together these used 5.5 vCPU-minutes."]}}